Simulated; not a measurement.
{"material": "amorphous SiO₂/largely crystalline HfO₂ with an oxide layer of 75% Ba and 25% Ag", "family": "dipole layers between amorphous silica and largely crystalline hafnia", "design": {"dopant": "Ba", "codopant": "Ag", "share": 25}, "added_cations_1e14_per_cm2": {"Ag": 1.81, "Ba": 5.44}, "method": "Learned potentials made this structure. NEP89 quenched the two films, and PET-MAD relaxed them, and then, with every mass set to 25 u, melted the middle of the stack at 5000 K, held it at 3200 K for 4.5 ps, cooled it to 1400 K in 9 ps and then to 100 K, and relaxed it. r²SCAN at 500 eV (PAW, Γ point, dipole correction) then relaxed it for up to 12 steps, towards 0.12 eV/Å. Atoms tagged 0 stayed where the potentials put them, and those tagged 2 moved as one body. The undoped stacks' and crystalline oxides' values were calculated beforehand in the DFT code, with the same PAW files. A threshold shift is the vacuum step of a blank, which is the same stack with a layer of HfO₂, less this stack's.", "check_against_measurements": "This method missed its check: for six elements, differences between mean shifts were 0.32 V off, where 0.25 was allowed and predicting no change gives 0.44. That supports a large change's direction, and not its size. The other quantities are unchecked. No measured shift was compared for Ag. No measured shift was compared for Ba.", "limits": "There is no silicon channel, gate metal or fixed charge, and the layer was put at the interface by hand. The potentials have no explicit long-range electrostatics. PET-MAD's energies favour large dipoles more than r²SCAN's do, so it probably exaggerates differences between layers. The slab's free faces can set its gap. The melt's height is fixed by an assumed volume for each oxide, which the added thickness mostly repeats.", "note": "This is one small glass. Its step scatters from glass to glass by 0.6 to 1.2 V, depending on the layer, so only the mean of many is a prediction. A state's shares are as the DFT code divides it among the atoms, and another division would give other shares.", "zero_of_the_shifts": "The blank only adds HfO₂ to HfO₂, which should shift nothing, yet its vacuum step lies 0.26 ± 0.05 V from that of the stack with no layer, for an unknown cause. So the zero of these shifts is unsure by about that much, and those from the blank were mostly more negative than the measured ones.", "threshold_shift_of_all_cells_V": {"mean": -1.365, "standard_error": 0.095, "cells": 126, "mean_from_the_stack_with_no_layer": -1.102}, "r2SCAN": {"vacuum_step_hafnia_less_silica_eV": -0.942, "slab_gap_eV": 3.475, "highest_filled_state_shares": {"O": 0.44, "Si": 0.02, "Hf": 0.0, "Ag": 0.53, "Ba": 0.0}, "lowest_empty_state_shares": {"O": 0.59, "Si": 0.1, "Hf": 0.02, "Ag": 0.16, "Ba": 0.13}, "threshold_shift_V": -0.287, "largest_force_left_eV_per_angstrom": 0.288, "dopants": {"Ag": {"effective_coordination_number": 2.94, "oxygen_bond_angstrom": 2.222, "share_of_its_oxygens_on_Si": 1.0, "share_of_its_oxygens_on_Hf": 0.14}, "Ba": {"effective_coordination_number": 4.89, "oxygen_bond_angstrom": 2.696, "share_of_its_oxygens_on_Si": 0.74, "share_of_its_oxygens_on_Hf": 0.35}}, "Si_O_Si_bridges": 42, "oxygens_on_one_Si": 12, "O_O_bonds": 0}, "structure_from_the_learned_potentials": {"cell_angstrom": [10.5, 10.5, 29.0], "elements": "O Si O O Si Si O O O O O Si O Si O Si O O Si O O O O Si Si O Si O Si O Si O O O Si Si O O Si O O O Si O Si O Si Si Si O O O Si Si O O O Si O O O O O O O Si O O O O O O O O O Hf Hf O O O O O O O O Hf O O O O O O O Hf O O O O O O Hf Hf O O O O Hf O Hf Hf O O O Hf Hf O O O O Hf O O O Hf O Hf O O O Hf Hf Hf O Hf O Hf O Hf Hf Hf Hf O O Hf O O Ag O O O O Ba O Ba Ba Ag Ba Ba Ba", "tags": "100000110010011000101101101111001010101110010001001100001110001000001010212211122222122112221212211112211111122111121221112122222222221111221111111111111111111", "positions_angstrom": [[8.194, 9.456, 9.448], [5.124, 1.172, 6.028], [5.323, 3.706, 8.366], [8.865, 1.651, 5.731], [7.66, 2.62, 6.25], [10.136, 1.412, 6.701], [1.886, 1.781, 16.512], [3.631, 1.174, 9.915], [8.237, 4.099, 5.998], [4.528, 6.225, 8.372], [6.143, 9.713, 11.422], [8.641, 9.618, 7.858], [7.549, 8.554, 5.007], [5.892, 10.268, 12.96], [2.622, 2.679, 11.833], [0.167, 6.698, 8.392], [8.772, 8.165, 7.156], [3.753, 8.69, 8.833], [2.985, 10.178, 9.294], [9.89, 0.076, 7.58], [1.201, 4.915, 12.567], [6.715, 3.867, 12.074], [0.75, 8.021, 7.596], [7.166, 8.728, 10.561], [1.487, 3.399, 12.815], [2.434, 0.303, 7.892], [3.251, 8.661, 14.356], [2.941, 8.97, 15.967], [2.92, 2.621, 10.241], [3.467, 4.125, 9.799], [5.025, 7.752, 8.417], [9.002, 6.321, 5.188], [6.28, 2.0, 10.131], [10.246, 2.674, 7.73], [1.13, 3.011, 15.739], [6.013, 2.256, 8.563], [1.993, 3.003, 14.307], [3.163, 4.462, 6.969], [0.014, 2.482, 9.297], [9.62, 3.447, 10.33], [7.814, 7.696, 11.572], [3.552, 1.296, 5.648], [1.809, 5.321, 6.667], [5.71, 1.41, 12.73], [9.44, 5.14, 6.216], [1.423, 5.681, 8.22], [2.34, 0.419, 6.282], [9.569, 2.134, 11.406], [8.935, 7.883, 5.548], [7.305, 10.165, 7.134], [2.016, 9.636, 10.405], [1.443, 4.527, 16.368], [4.047, 4.688, 8.361], [1.264, 8.144, 6.047], [5.156, 1.198, 7.666], [0.493, 4.634, 5.946], [6.196, 7.817, 9.534], [6.62, 2.332, 11.703], [10.105, 1.154, 10.2], [9.471, 5.82, 7.694], [0.996, 1.225, 5.876], [10.416, 8.448, 5.143], [10.086, 2.658, 15.494], [2.024, 6.709, 5.8], [6.22, 2.295, 5.538], [6.49, 9.203, 6.085], [7.465, 2.416, 7.854], [5.609, 8.139, 6.941], [10.259, 6.919, 9.889], [2.268, 9.375, 5.76], [1.569, 2.676, 9.383], [5.518, 10.246, 5.351], [4.499, 5.077, 23.943], [1.93, 8.857, 13.485], [6.984, 10.326, 22.176], [8.458, 3.326, 23.563], [9.757, 7.003, 19.767], [5.619, 8.542, 20.336], [0.526, 7.027, 18.23], [1.734, 3.323, 22.177], [4.501, 8.575, 23.94], [6.981, 3.327, 22.18], [9.706, 3.334, 21.975], [4.502, 1.576, 23.94], [0.63, 10.172, 18.222], [5.869, 5.077, 22.47], [4.459, 10.328, 21.983], [5.564, 5.098, 20.249], [6.976, 5.215, 16.297], [1.734, 6.822, 22.179], [2.059, 1.571, 23.99], [9.754, 1.578, 23.929], [8.641, 1.26, 19.336], [0.62, 5.073, 22.462], [0.458, 8.558, 20.421], [7.313, 8.577, 23.991], [2.058, 5.07, 23.992], [0.483, 1.543, 20.328], [3.162, 8.604, 19.67], [5.699, 1.648, 20.314], [1.83, 1.591, 18.557], [0.623, 8.572, 22.46], [4.455, 6.828, 21.985], [2.968, 5.154, 20.07], [5.948, 10.352, 18.439], [0.386, 3.212, 18.361], [6.864, 1.799, 18.507], [0.11, 5.091, 20.138], [6.902, 8.41, 18.524], [0.624, 1.572, 22.459], [7.314, 1.575, 23.99], [7.953, 3.662, 18.919], [5.485, 3.329, 18.236], [9.937, 10.249, 19.858], [4.222, 3.396, 19.878], [2.059, 8.574, 23.991], [3.212, 0.025, 18.11], [6.983, 6.826, 22.181], [1.736, 10.323, 22.174], [1.643, 5.075, 18.413], [7.51, 8.647, 16.712], [5.539, 6.892, 18.232], [9.752, 5.078, 23.936], [9.632, 3.151, 19.822], [9.754, 8.574, 23.931], [8.46, 6.824, 23.564], [4.454, 3.331, 21.985], [9.706, 6.827, 21.975], [7.312, 5.076, 23.993], [3.204, 3.322, 23.569], [8.46, 10.324, 23.561], [5.871, 1.575, 22.469], [9.71, 10.326, 21.975], [3.206, 10.322, 23.566], [7.089, 1.641, 16.556], [6.667, 5.12, 18.205], [3.192, 1.554, 20.104], [4.201, 6.796, 19.794], [3.206, 6.822, 23.569], [5.872, 8.576, 22.468], [4.406, 10.349, 19.828], [8.566, 8.841, 19.569], [8.022, 6.481, 18.926], [2.161, 8.6, 17.897], [2.871, 3.369, 18.372], [8.156, 1.728, 12.014], [1.748, 0.27, 12.324], [3.97, 7.215, 14.21], [7.058, 9.926, 13.987], [2.962, 6.666, 18.006], [4.467, 9.771, 13.756], [1.784, 7.18, 11.46], [0.135, 2.394, 12.582], [6.529, 7.361, 14.746], [7.861, 3.439, 14.79], [2.715, 5.796, 15.186], [7.97, 5.579, 10.296], [4.363, 0.946, 15.984], [8.943, 0.016, 15.725]]}, "structure_after_r2SCAN": {"cell_angstrom": [10.5, 10.5, 29.0], "elements": "O Si O O Si Si O O O O O Si O Si O Si O O Si O O O O Si Si O Si O Si O Si O O O Si Si O O Si O O O Si O Si O Si Si Si O O O Si Si O O O Si O O O O O O O Si O O O O O O O O O Hf Hf O O O O O O O O Hf O O O O O O O Hf O O O O O O Hf Hf O O O O Hf O Hf Hf O O O Hf Hf O O O O Hf O O O Hf O Hf O O O Hf Hf Hf O Hf O Hf O Hf Hf Hf Hf O O Hf O O Ag O O O O Ba O Ba Ba Ag Ba Ba Ba", "tags": "100000110010011000101101101111001010101110010001001100001110001000001010212211122222122112221212211112211111122111121221112122222222221111221111111111111111111", "positions_angstrom": [[8.239, 9.484, 9.44], [5.124, 1.172, 6.028], [5.323, 3.706, 8.366], [8.865, 1.651, 5.731], [7.66, 2.62, 6.25], [10.136, 1.412, 6.701], [2.728, 2.005, 16.201], [3.66, 1.172, 9.894], [8.237, 4.099, 5.998], [4.528, 6.225, 8.372], [6.164, 9.767, 11.277], [8.641, 9.618, 7.858], [7.549, 8.554, 5.007], [5.829, 10.316, 12.78], [2.442, 2.699, 11.651], [0.167, 6.698, 8.392], [8.772, 8.165, 7.156], [3.753, 8.69, 8.833], [2.997, 10.167, 9.286], [9.89, 0.076, 7.58], [0.985, 4.975, 12.436], [7.043, 3.843, 12.042], [0.75, 8.021, 7.596], [7.2, 8.74, 10.51], [1.448, 3.5, 12.698], [2.434, 0.303, 7.892], [3.275, 8.921, 14.17], [3.588, 9.032, 15.788], [2.94, 2.626, 10.126], [3.505, 4.145, 9.812], [5.025, 7.752, 8.417], [9.002, 6.321, 5.188], [6.31, 2.037, 10.12], [10.246, 2.674, 7.73], [1.726, 3.145, 15.606], [6.013, 2.256, 8.563], [2.274, 3.239, 14.046], [3.163, 4.462, 6.969], [0.138, 2.502, 9.262], [9.717, 3.436, 10.293], [7.868, 7.735, 11.524], [3.552, 1.296, 5.648], [1.809, 5.321, 6.667], [5.795, 1.479, 12.644], [9.44, 5.14, 6.216], [1.423, 5.681, 8.22], [2.34, 0.419, 6.282], [9.662, 2.123, 11.359], [8.935, 7.883, 5.548], [7.305, 10.165, 7.134], [2.034, 9.66, 10.42], [2.079, 4.698, 16.146], [4.047, 4.688, 8.361], [1.264, 8.144, 6.047], [5.156, 1.198, 7.666], [0.493, 4.634, 5.946], [6.23, 7.82, 9.494], [6.778, 2.333, 11.659], [10.355, 1.178, 10.214], [9.471, 5.82, 7.694], [0.996, 1.225, 5.876], [10.416, 8.448, 5.143], [10.697, 2.704, 15.532], [2.024, 6.709, 5.8], [6.22, 2.295, 5.538], [6.49, 9.203, 6.085], [7.465, 2.416, 7.854], [5.609, 8.139, 6.941], [10.244, 6.938, 9.877], [2.268, 9.375, 5.76], [1.69, 2.708, 9.129], [5.518, 10.246, 5.351], [5.44, 5.299, 23.58], [1.728, 9.251, 13.808], [7.924, 10.548, 21.813], [9.399, 3.549, 23.2], [10.633, 7.23, 19.422], [6.544, 8.754, 19.983], [1.352, 7.265, 17.868], [2.674, 3.545, 21.814], [5.442, 8.797, 23.577], [7.922, 3.55, 21.817], [10.647, 3.557, 21.612], [5.442, 1.798, 23.577], [1.499, 10.426, 17.904], [6.81, 5.299, 22.107], [5.4, 10.55, 21.62], [6.491, 5.326, 19.88], [7.636, 5.452, 15.995], [2.675, 7.045, 21.816], [3.0, 1.793, 23.627], [10.694, 1.8, 23.566], [9.507, 1.491, 19.032], [1.561, 5.296, 22.099], [1.391, 8.785, 20.028], [8.254, 8.8, 23.628], [2.999, 5.293, 23.629], [1.388, 1.749, 19.987], [4.072, 8.815, 19.412], [6.625, 1.867, 19.953], [2.727, 1.775, 18.238], [1.564, 8.794, 22.097], [5.396, 7.051, 21.622], [3.886, 5.343, 19.783], [6.848, 10.563, 18.097], [1.281, 3.372, 18.061], [7.759, 2.009, 18.114], [1.016, 5.312, 19.769], [7.797, 8.617, 18.205], [1.565, 1.795, 22.096], [8.255, 1.798, 23.627], [8.879, 3.872, 18.472], [6.373, 3.527, 17.897], [10.803, 10.486, 19.513], [5.125, 3.593, 19.53], [3.0, 8.796, 23.628], [4.09, 0.209, 17.806], [7.924, 7.048, 21.818], [2.677, 10.546, 21.811], [2.523, 5.259, 18.138], [8.275, 8.813, 16.359], [6.391, 7.133, 17.858], [10.693, 5.301, 23.573], [10.504, 3.344, 19.471], [10.695, 8.797, 23.568], [9.4, 7.047, 23.201], [5.395, 3.554, 21.622], [10.647, 7.049, 21.612], [8.253, 5.298, 23.63], [4.145, 3.544, 23.206], [9.401, 10.547, 23.198], [6.812, 1.798, 22.106], [10.65, 10.549, 21.612], [4.147, 10.544, 23.203], [7.864, 1.804, 16.163], [7.538, 5.326, 17.922], [4.106, 1.773, 19.771], [5.083, 7.009, 19.465], [4.146, 7.044, 23.206], [6.813, 8.799, 22.105], [5.322, 10.563, 19.478], [9.471, 9.05, 19.224], [8.896, 6.706, 18.584], [2.913, 8.791, 17.735], [3.757, 3.594, 18.034], [8.256, 1.566, 11.86], [1.958, 0.421, 12.306], [3.785, 7.483, 13.595], [6.833, 9.913, 13.948], [3.804, 6.866, 17.751], [4.297, 10.025, 13.378], [1.502, 7.431, 11.683], [0.076, 2.468, 12.647], [6.384, 7.506, 15.046], [8.65, 3.746, 14.568], [2.904, 5.994, 14.746], [7.985, 5.59, 10.26], [5.228, 1.113, 15.646], [9.568, 0.063, 15.103]]}, "run_times": ["melt and quench of 2 cells with the learned potential PET-MAD, 64 runs (159 atoms): 2,078 to 5,082 s each on 4 vCPUs (AMD EPYC, Intel Xeon).", "r²SCAN relaxation, 126 runs (159 atoms): 127 to 819 s each on 16 vCPUs (AMD EPYC, Intel Xeon).", "HSE06 single point, 4 runs (159 atoms): 568 to 1,014 s each on 16 vCPUs (AMD EPYC, Intel Xeon)."]}